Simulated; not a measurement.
{"formula": "Mn3Ni2Pt3", "space_group": "Immm", "property": "plasma frequency and Fermi velocity", "method": {"name": "r²SCAN", "program": "The DFT code and BoltzTraP2 26.3.1", "known_error": "In our tests on 28 metals, its plasma frequencies missed the measured ones by 13% in the median and were mostly too high, most of all in the magnets Fe and FeSn, at 1.7 and 2.6 times the measured."}, "notes": ["BoltzTraP2 interpolated the bands from 2970 irreducible k-points. The sums over the Fermi surface are at 300 K, without spin–orbit coupling. The plasma frequency is Drude's, unscreened. All electrons are taken to have one mean free path λ, which isn't calculated. Correlations that make electrons heavier are left out.", "These are the figures of the magnetic order that is given, and can change much with that order.", "The remaining notes are on the crystal's structure and ground state.", "r²SCAN can give a metal moments that are too large, or that the real one lacks, and can choose the wrong order.", "r²SCAN's large moments on Mn made several metals' volumes over 5% too large in our tests."], "caution": "The crystal's structure or ground state is in some doubt; see the notes after the results.", "structure": {"cell": {"a": 3.702, "b": 3.885, "c": 15.153}, "sites": [["Mn", "2a", 0, 0, 0], ["Mn", "4j", 0.5, 0, 0.3655], ["Ni", "4i", 0, 0, 0.2522], ["Pt", "2c", 0.5, 0.5, 0], ["Pt", "4j", 0.5, 0, 0.1323]], "relaxed_in": "r²SCAN", "starting_structure": "a calculated one from the Alexandria database"}, "values": {"plasma_frequency_eV": 2.98, "rms_fermi_velocity_1e5_m_per_s": 3.81, "resistivity_times_mean_free_path_1e-16_ohm_m2": 22.8, "lowest_plasma_frequency_eV": 1.92, "highest_plasma_frequency_eV": 3.75, "resistivity_times_mean_free_path_along_best_axis_1e-16_ohm_m2": 14.7, "resistivity_times_mean_free_path_along_worst_axis_1e-16_ohm_m2": 51.0}, "ground_state": {"method": "r²SCAN", "program": "dft", "energy_above_hull_meV_per_atom": 74, "magnetic_order": "antiferromagnetic", "kind_of_order_is_decided_in_this_method": false}, "notes_on_the_results": {"notes": ["The plasma frequency is 3.75 eV along a, 3.00 along b and 1.92 along c, with a root mean square of 2.98. On their own k-mesh, these sums have 0.32 states per eV and atom at the Fermi level.", "The resistivity times λ is 14.7 × 10⁻¹⁶ Ω m² along a, 22.8 along b and 51.0 along c, with a harmonic mean of 22.8.", "The remaining notes are on the crystal's structure and ground state.", "The magnetic order is undecided, since the lowest states are too close to rank with confidence."]}, "run_times": {"this_property": ["r²SCAN single point with band energies, 21 runs (16 atoms, 392 k-points, spin-polarised): from 29 s (bands at 75 k-points) to 1.9 min (bands at 330 k-points) on 16 vCPUs, summing to 21 min.", "BoltzTraP2, band interpolation and Boltzmann transport, 5 runs (16 atoms): from 4 s (24 bands, 75 irreducible k-points) to 61 s (28 bands, 2,970 irreducible k-points) on 4 vCPUs (Intel Xeon), summing to 91 s.", "Together these used 5.8 vCPU-hours."]}}